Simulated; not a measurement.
{"formula": "LaCu4Ag", "space_group": "F-43m", "property": "plasma frequency and Fermi velocity", "method": {"name": "r²SCAN", "program": "The DFT code and BoltzTraP2 26.3.1", "known_error": "In our tests on 28 metals, its plasma frequencies missed the measured ones by 13% in the median and were mostly too high, most of all in the magnets Fe and FeSn, at 1.7 and 2.6 times the measured."}, "notes": ["BoltzTraP2 interpolated the bands from 195 irreducible k-points. The sums over the Fermi surface are at 300 K, without spin–orbit coupling. The plasma frequency is Drude's, unscreened. All electrons are taken to have one mean free path λ, which isn't calculated. Correlations that make electrons heavier are left out."], "values": {"plasma_frequency_eV": 3.54, "rms_fermi_velocity_1e5_m_per_s": 4.37, "resistivity_times_mean_free_path_1e-16_ohm_m2": 18.8}, "structure": {"cell": {"a": 7.257}, "sites": [["La", "4a", 0, 0, 0], ["Cu", "16e", 0.6226, 0.6226, 0.6226], ["Ag", "4c", 0.25, 0.25, 0.25]], "relaxed_in": "r²SCAN", "starting_structure": "a calculated one from the Alexandria database"}, "ground_state": {"method": "r²SCAN", "program": "dft", "energy_above_hull_meV_per_atom": 9, "magnetic_order": "none"}, "notes_on_the_results": {"notes": ["On their own k-mesh, these sums have 0.40 states per eV and atom at the Fermi level."]}, "run_times": {"this_property": ["r²SCAN single point with band energies, 5 runs (6 atoms, 8×8×8 k-mesh): from 9 s (bands at 35 k-points) to 30 s (bands at 320 k-points) on 4 vCPUs (AMD EPYC), summing to 99 s.", "BoltzTraP2, band interpolation and Boltzmann transport, 3 runs (6 atoms, 3 bands): from 7 s (195 irreducible k-points) to 9 s (35 irreducible k-points) on 4 vCPUs (AMD EPYC), summing to 24 s.", "Together these used 8.2 vCPU-minutes."]}}